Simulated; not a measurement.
{"material": "amorphous Zn₀.₆Zr₀.₄O₀.₈₅N₀.₃₇ on InGaAs₂", "family": "amorphous insulators on silicon, germanium and other cubic channels", "design": {"channel": "InGaAs2", "host": "Zn", "guest": "Zr", "share": 0.4, "nitrogen": 0.3}, "what": "one cell of amorphous Zn₀.₆Zr₀.₄O₀.₈₅N₀.₃₇", "formula": "Zn33Zr22N20O47", "method": "Quenched from the melt with the learned potential PET-MAD, which also gave the vibrations, and relaxed with its cell in r²SCAN (our DFT code). The gap with vibrations is from one snapshot, so its difference from the gap at rest is noisy. A gap is at Γ. It passes over one filled level for every 20 anions, and up to as many empty ones that are spread over fewer than ten atoms. The optical permittivity is from r²SCAN in VASP.", "check_against_measurements": {"summary": "This method failed its check, against internal photoemission from one group on 12 channels and photoemission from seven groups on silicon. Between channels, a change in the insulator's conduction edge over the channel's valence edge was 0.68 eV off (root mean square), where 0.5 was allowed and predicting no change gives 0.70. A change of insulator was 0.69 eV off for electrons, against 0.64, and 0.87 for holes, against 0.92. Without silica, both were about twice as far off as predicting no change. Against internal photoemission, the conduction edges of insulators other than silica lay 0.5 eV too low on silicon, on average, and 0.5 eV too high on germanium. Barriers for holes were 0.7 eV too high on average, and Al₂O₃'s and HfO₂'s on silicon 0.9 to 2.3 eV too high. Nine of the alloy channels weren't compared, SiGe among them. The channel's gap, which the barrier for electrons subtracts, is unchecked, as are the density, the permittivity and the bonds.", "properties": {}}, "caveats": ["By our own rule, a cell is partly crystallised if its cations' strongest Bragg peak is over half a perfect crystal's. Glassy ones have 0.15 to 0.4 of it, and some lie between.", "The hybrid's gaps of these glasses can miss those of real films by about 2 eV either way. Silica's is 9.9 eV against a measured 8.9 (Afanas'ev and Stesmans, 2000)."], "quench_ps": 14.7, "partly_crystallised": false, "density_g_cm3": 5.373, "optical_permittivity_zz": 5.013, "gap_ev": {"r2scan": 2.388, "hse06": 3.321, "dielectric_dependent_pbe0": 3.637, "dielectric_dependent_pbe0_with_vibrations": 3.366}, "cations": {"Zn": {"anions_around": 3.576, "median_bond_angstrom": 1.981}, "Zr": {"anions_around": 5.818, "median_bond_angstrom": 2.14}}, "largest_force_left_ev_angstrom": 0.029, "structure_from_learned_potential": {"lattice_angstrom": [[11.733, 0.0, 0.0], [0.0, 11.733, 0.0], [0.0, 0.0, 11.733]], "sites_fractional": [["Zn", 0.9454, 0.0371, 0.8681], ["O", 0.657, 0.9675, 0.1862], ["Zr", 0.3981, 0.5108, 0.0503], ["O", 0.2371, 0.8759, 0.1838], ["Zr", 0.1298, 0.1339, 0.453], ["Zn", 0.3266, 0.4964, 0.345], ["O", 0.9248, 0.1905, 0.6426], ["Zr", 0.5626, 0.4613, 0.5131], ["Zn", 0.7084, 0.048, 0.0363], ["Zn", 0.3677, 0.7477, 0.8657], ["Zr", 0.478, 0.9167, 0.0395], ["O", 0.5146, 0.2583, 0.2773], ["O", 0.0258, 0.266, 0.426], ["O", 0.8797, 0.4204, 0.6627], ["Zr", 0.3687, 0.2601, 0.6751], ["Zn", 0.0375, 0.4061, 0.0356], ["Zn", 0.2395, 0.439, 0.839], ["N", 0.7106, 0.3582, 0.4533], ["Zn", 0.4545, 0.1968, 0.1322], ["Zr", 0.2109, 0.5934, 0.6587], ["N", 0.3415, 0.6989, 0.7125], ["Zr", 0.4383, 0.7762, 0.593], ["N", 0.7097, 0.0185, 0.6869], ["N", 0.3364, 0.439, 0.7047], ["N", 0.3322, 0.8905, 0.9397], ["Zr", 0.9547, 0.0006, 0.1366], ["O", 0.4691, 0.9065, 0.7105], ["Zr", 0.0218, 0.6384, 0.4618], ["O", 0.0541, 0.9948, 0.5177], ["N", 0.2842, 0.1881, 0.1102], ["Zr", 0.1926, 0.1772, 0.9594], ["Zr", 0.877, 0.3183, 0.5159], ["O", 0.4285, 0.105, 0.6128], ["Zn", 0.982, 0.2128, 0.2526], ["O", 0.4664, 0.3544, 0.0638], ["O", 0.2281, 0.6778, 0.0499], ["O", 0.6793, 0.5856, 0.4646], ["O", 0.2905, 0.1064, 0.3753], ["O", 0.3508, 0.5684, 0.898], ["Zn", 0.6167, 0.6524, 0.9869], ["Zr", 0.2337, 0.0474, 0.2042], ["O", 0.3257, 0.6588, 0.3063], ["N", 0.8632, 0.8977, 0.2529], ["Zr", 0.1727, 0.8283, 0.0192], ["Zn", 0.219, 0.3208, 0.1924], ["Zn", 0.7369, 0.3929, 0.7343], ["Zr", 0.4683, 0.5524, 0.7569], ["Zn", 0.1961, 0.6175, 0.1956], ["Zn", 0.1641, 0.852, 0.5334], ["Zr", 0.7095, 0.7924, 0.1935], ["N", 0.9129, 0.4548, 0.9464], ["O", 0.1103, 0.5281, 0.7751], ["O", 0.5475, 0.7184, 0.8453], ["O", 0.8046, 0.6749, 0.2981], ["Zn", 0.9578, 0.7397, 0.2338], ["O", 0.5519, 0.7834, 0.0986], ["N", 0.3243, 0.8611, 0.48], ["Zn", 0.9951, 0.9282, 0.3667], ["Zn", 0.1732, 0.3655, 0.5102], ["O", 0.594, 0.963, 0.9222], ["O", 0.0082, 0.824, 0.0979], ["O", 0.4736, 0.6034, 0.5715], ["O", 0.6226, 0.7915, 0.6045], ["Zn", 0.5654, 0.4139, 0.213], ["Zn", 0.0302, 0.8116, 0.7254], ["O", 0.0224, 0.1851, 0.8696], ["Zn", 0.5837, 0.0487, 0.5844], ["Zn", 0.3709, 0.0147, 0.4952], ["N", 0.8415, 0.1348, 0.1986], ["O", 0.81, 0.9189, 0.4735], ["O", 0.6044, 0.7752, 0.3362], ["O", 0.9675, 0.9637, 0.7269], ["Zr", 0.7659, 0.0326, 0.3351], ["O", 0.0835, 0.79, 0.3799], ["Zr", 0.5785, 0.3162, 0.9283], ["O", 0.8792, 0.6973, 0.5274], ["Zn", 0.7159, 0.1431, 0.7779], ["Zn", 0.3673, 0.9949, 0.8039], ["N", 0.1965, 0.2273, 0.6019], ["Zr", 0.8824, 0.7992, 0.9521], ["Zr", 0.7309, 0.7508, 0.4741], ["O", 0.1606, 0.5269, 0.5038], ["O", 0.2568, 0.349, 0.364], ["Zn", 0.8932, 0.2947, 0.9005], ["O", 0.2836, 0.1352, 0.8235], ["Zn", 0.7534, 0.2654, 0.1603], ["Zn", 0.0757, 0.2035, 0.7093], ["O", 0.6192, 0.188, 0.0529], ["Zn", 0.0128, 0.4422, 0.2872], ["N", 0.0985, 0.7234, 0.6109], ["Zn", 0.3888, 0.254, 0.3847], ["O", 0.2831, 0.4735, 0.1699], ["N", 0.7387, 0.2763, 0.8532], ["N", 0.0556, 0.3371, 0.178], ["O", 0.4576, 0.3153, 0.527], ["Zn", 0.9572, 0.4891, 0.7925], ["O", 0.0481, 0.7956, 0.8871], ["O", 0.7902, 0.7944, 0.8098], ["Zn", 0.2614, 0.8063, 0.3334], ["O", 0.4955, 0.4947, 0.3497], ["O", 0.5628, 0.4915, 0.9131], ["O", 0.8334, 0.1413, 0.4544], ["N", 0.7747, 0.6919, 0.0504], ["Zr", 0.7722, 0.5015, 0.3432], ["N", 0.7341, 0.4248, 0.1795], ["O", 0.4237, 0.0167, 0.1721], ["N", 0.9237, 0.4727, 0.4195], ["Zn", 0.6202, 0.2291, 0.4109], ["O", 0.0529, 0.6059, 0.2712], ["O", 0.1793, 0.3487, 0.9531], ["Zn", 0.8049, 0.5202, 0.0568], ["O", 0.5237, 0.5786, 0.1359], ["Zr", 0.8707, 0.0294, 0.5977], ["O", 0.4856, 0.2538, 0.8084], ["Zn", 0.5233, 0.0081, 0.2939], ["O", 0.6018, 0.4596, 0.6848], ["Zr", 0.6379, 0.8621, 0.7748], ["Zn", 0.4933, 0.659, 0.2842], ["N", 0.8532, 0.9743, 0.987], ["O", 0.1201, 0.0293, 0.0455], ["N", 0.0741, 0.0636, 0.2823], ["N", 0.6008, 0.0634, 0.4195]]}, "structure_after_r2scan": {"lattice_angstrom": [[11.54, -0.041, 0.034], [-0.041, 11.625, -0.154], [0.034, -0.154, 11.975]], "sites_fractional": [["Zn", 0.9465, 0.0367, 0.8736], ["O", 0.6384, 0.9124, 0.1414], ["Zr", 0.4032, 0.5706, 0.0818], ["O", 0.2316, 0.8776, 0.1898], ["Zr", 0.1369, 0.1352, 0.451], ["Zn", 0.2984, 0.5009, 0.3471], ["O", 0.9283, 0.1984, 0.6516], ["Zr", 0.5563, 0.4585, 0.509], ["Zn", 0.7033, 0.0382, 0.0316], ["Zn", 0.3574, 0.7406, 0.8731], ["Zr", 0.4771, 0.908, 0.0353], ["O", 0.5173, 0.2628, 0.273], ["O", 0.026, 0.266, 0.4347], ["O", 0.8684, 0.4295, 0.6699], ["Zr", 0.371, 0.2597, 0.6753], ["Zn", 0.0379, 0.4037, 0.0368], ["Zn", 0.252, 0.448, 0.8551], ["N", 0.7108, 0.3624, 0.4489], ["Zn", 0.4653, 0.1819, 0.1385], ["Zr", 0.2102, 0.5848, 0.6628], ["N", 0.333, 0.6943, 0.7224], ["Zr", 0.4353, 0.7763, 0.6057], ["N", 0.713, 0.0207, 0.6838], ["N", 0.3315, 0.4405, 0.7081], ["N", 0.324, 0.8934, 0.9404], ["Zr", 0.9533, 0.0023, 0.1465], ["O", 0.4659, 0.9065, 0.7195], ["Zr", 0.0275, 0.6417, 0.4589], ["O", 0.0582, 0.9976, 0.5186], ["N", 0.299, 0.1877, 0.1044], ["Zr", 0.1975, 0.176, 0.9586], ["Zr", 0.8763, 0.3266, 0.5245], ["O", 0.4445, 0.1083, 0.6126], ["Zn", 0.9865, 0.2169, 0.2604], ["O", 0.4837, 0.4098, 0.0671], ["O", 0.2385, 0.6823, 0.0531], ["O", 0.6538, 0.5962, 0.4411], ["O", 0.3003, 0.1029, 0.3754], ["O", 0.3829, 0.5647, 0.9142], ["Zn", 0.6636, 0.6475, 0.9131], ["Zr", 0.2433, 0.0512, 0.204], ["O", 0.3235, 0.6619, 0.2953], ["N", 0.8787, 0.9069, 0.2717], ["Zr", 0.1693, 0.8343, 0.0257], ["Zn", 0.2281, 0.3247, 0.1792], ["Zn", 0.7264, 0.4036, 0.7575], ["Zr", 0.4739, 0.5466, 0.7541], ["Zn", 0.179, 0.6249, 0.1925], ["Zn", 0.1683, 0.8459, 0.5431], ["Zr", 0.6548, 0.7356, 0.1642], ["N", 0.9141, 0.4518, 0.9478], ["O", 0.1141, 0.5302, 0.7868], ["O", 0.5595, 0.7089, 0.8049], ["O", 0.7767, 0.6765, 0.2764], ["Zn", 0.9297, 0.7447, 0.2335], ["O", 0.4957, 0.742, 0.0545], ["N", 0.3307, 0.8605, 0.4889], ["Zn", 0.017, 0.9283, 0.3653], ["Zn", 0.1744, 0.3647, 0.5076], ["O", 0.5915, 0.9548, 0.9155], ["O", 0.9995, 0.8189, 0.0982], ["O", 0.4701, 0.603, 0.5767], ["O", 0.6196, 0.803, 0.5908], ["Zn", 0.5629, 0.4197, 0.2174], ["Zn", 0.0299, 0.809, 0.7313], ["O", 0.0274, 0.1834, 0.8724], ["Zn", 0.599, 0.0508, 0.57], ["Zn", 0.3841, 0.0175, 0.4925], ["N", 0.8381, 0.134, 0.2086], ["O", 0.8053, 0.9237, 0.4859], ["O", 0.5818, 0.7968, 0.3343], ["O", 0.974, 0.9667, 0.7311], ["Zr", 0.7779, 0.0388, 0.351], ["O", 0.1023, 0.7899, 0.3902], ["Zr", 0.5727, 0.3234, 0.9409], ["O", 0.8691, 0.6949, 0.4866], ["Zn", 0.7085, 0.1433, 0.7805], ["Zn", 0.3597, 0.9913, 0.8094], ["N", 0.2005, 0.2292, 0.6009], ["Zr", 0.8831, 0.8017, 0.9558], ["Zr", 0.7208, 0.7665, 0.4539], ["O", 0.1761, 0.5291, 0.4951], ["O", 0.245, 0.3402, 0.3556], ["Zn", 0.8924, 0.2896, 0.899], ["O", 0.2765, 0.132, 0.8158], ["Zn", 0.751, 0.2627, 0.1652], ["Zn", 0.084, 0.2034, 0.7138], ["O", 0.615, 0.1855, 0.0559], ["Zn", 0.0149, 0.4411, 0.287], ["N", 0.0881, 0.717, 0.6138], ["Zn", 0.3885, 0.2626, 0.3784], ["O", 0.2784, 0.4852, 0.166], ["N", 0.7332, 0.2729, 0.8621], ["N", 0.0589, 0.3359, 0.1754], ["O", 0.4481, 0.3144, 0.5244], ["Zn", 0.958, 0.487, 0.7971], ["O", 0.0497, 0.8003, 0.8905], ["O", 0.7916, 0.7944, 0.8125], ["Zn", 0.2701, 0.8121, 0.3381], ["O", 0.4659, 0.4803, 0.3609], ["O", 0.6167, 0.488, 0.8816], ["O", 0.8363, 0.147, 0.4685], ["N", 0.7689, 0.6817, 0.0349], ["Zr", 0.7751, 0.5053, 0.3467], ["N", 0.7396, 0.4246, 0.1879], ["O", 0.4302, 0.0057, 0.1764], ["N", 0.9298, 0.4723, 0.4228], ["Zn", 0.6198, 0.2287, 0.4002], ["O", 0.0347, 0.615, 0.2671], ["O", 0.1822, 0.3456, 0.9533], ["Zn", 0.8025, 0.5098, 0.0589], ["O", 0.5495, 0.5961, 0.1882], ["Zr", 0.8819, 0.034, 0.6043], ["O", 0.4702, 0.2704, 0.8243], ["Zn", 0.5375, 0.9572, 0.2904], ["O", 0.5937, 0.444, 0.6718], ["Zr", 0.6408, 0.8691, 0.7637], ["Zn", 0.4897, 0.6493, 0.3403], ["N", 0.8566, 0.9775, 0.9931], ["O", 0.1236, 0.0279, 0.0504], ["N", 0.0821, 0.0722, 0.2841], ["N", 0.6026, 0.0596, 0.4042]]}, "run_times": ["r²SCAN and HSE06 on the channel's crystal in our DFT code (8 atoms): 279 s on 16 vCPUs (AMD EPYC).", "melt, quench and vibrations of the glass with PET-MAD, 6 runs (122 atoms): 2,447 to 2,571 s each on 4 vCPUs (AMD EPYC).", "r²SCAN relaxation of the glass in our DFT code, 6 runs (122 atoms): 163 to 595 s each on 16 vCPUs (AMD EPYC, Intel Xeon).", "levels of the glass in our DFT code, once with HSE06 and twice with dielectric-dependent PBE0, 6 runs (122 atoms): 713 to 1,082 s each on 16 vCPUs (Intel Xeon).", "melt and quench of the insulator on the channel with PET-MAD, 10 runs (265 atoms): 601 to 1,542 s each on 16 vCPUs (AMD EPYC, Intel Xeon).", "r²SCAN relaxation of the stack in our DFT code, 10 runs (265 atoms): 238 to 955 s each on 16 vCPUs (AMD EPYC, Intel Xeon)."]}